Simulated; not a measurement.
{"formula": "ZnP2O6", "space_group": "C2/c", "property": "point defect", "of": {"defect": "C on O's site", "site": ["O", "8f", 0.1495, 0.2571, 0.191]}, "method": {"name": "r²SCAN supercell at one k-point, searched from several starting structures in PBEsol, relaxed in VASP, given its energies by single points in our DFT code, corrected for its size, and set against HSE06's band edges", "program": "VASP 6.6.1 for the supercells' structures, with our DFT code for their energies, our DFT code for the band edges and the permittivity, and pydefect 0.10.1 for the correction", "known_error": "Twenty-four acceptors' levels were 0.26 eV from measured ones on average, and mostly too deep; formation energies were 0.5 eV off for Schottky and Frenkel pairs, nearly all in halides, and a like calculation of neutral oxygen vacancies was 0.8 eV off. All those tests but the oxygen vacancies' had VASP's energies for the supercells, and not our DFT code's. The cells weren't relaxed again in our DFT code, which would usually change the energies only slightly."}, "notes": ["The remaining notes are on the crystal's structure and ground state.", "The gap in r²SCAN is typically 20 to 30% too narrow, by our tests."], "caution": "Some of these results are doubtful; see the notes after them.", "values": {"host_band_gap_eV": 7.08, "stable_charges": null, "transition_levels": [{"charges": "+4/+2", "above_valence_band_eV": 1.25, "below_conduction_band_eV": 5.83}, {"charges": "+2/+1", "above_valence_band_eV": 2.23, "below_conduction_band_eV": 4.86}, {"charges": "+1/0", "above_valence_band_eV": null, "below_conduction_band_eV": null}, {"charges": "0/-1", "above_valence_band_eV": null, "below_conduction_band_eV": null}, {"charges": "-1/-2", "above_valence_band_eV": 4.33, "below_conduction_band_eV": 2.75}], "formation_energy_with_fermi_level_at_valence_band_top_eV": {"+4": -2.99, "+3": -1.46, "+2": -0.48, "+1": 1.75, "0": null, "-1": 8.01, "-2": null}, "formation_energy_with_fermi_level_in_mid_gap_eV": 4.47, "growth_for_these_energies": {"favours_the_defect": "most", "chemical_potentials_from_elements_at_0_K_eV": {"C": 0.0, "O": -3.16}, "in_equilibrium_with": ["elemental C", "solid ZnP₂ from the Materials Project"]}, "unpaired_electrons": {"+4": 0, "+2": 0, "+1": 1, "0": 0, "-1": 1, "-2": 0}}, "structure": {"cell": {"a": 9.752, "b": 8.874, "c": 4.982, "beta": 108.44}, "sites": [["Zn", "4e", 0, 0.117, 0.25], ["P", "8f", 0.2132, 0.4101, 0.241], ["O", "8f", 0.125, 0.0734, 0.6578], ["O", "8f", 0.148, 0.494, 0.4584], ["O", "8f", 0.1495, 0.2571, 0.191]], "relaxed_in": "r²SCAN", "starting_structure": "a measured one from the Crystallography Open Database"}, "ground_state": {"method": "r²SCAN", "program": "our DFT code", "energy_above_hull_meV_per_atom": 0, "magnetic_order": "none"}, "notes_on_the_results": {"notes": ["Charges from +4 to −2 were calculated, in a supercell of 72 atoms whose images lie 9.8 Å apart. There, at one mean-value k-point, away from Γ, VASP relaxed 25 defect structures with PBEsol, and then, with r²SCAN, the best at each charge that the defect held. A relaxation stops, often at its first step in the second functional, once it is predicted to gain under 4 meV more in the first or 8 meV in the second, and that gain is counted. One that runs out of steps may have up to 50 meV left. The size correction (after Kumagai and Oba) uses a static permittivity of 5.6 to 7.5 by axis. Of three sites it is on the one that is lowest at a charge of −2, by 0.85 and 1.96 eV in PBEsol. Its other charges were started only there, and on another site its levels may differ.", "Aligned by the mean electrostatic potential, HSE06's valence-band top lies 0.98 eV below r²SCAN's, and its conduction-band bottom 0.42 eV above r²SCAN's, whose gap is 5.68 eV with the supercell's settings. Unless it is said below, a deep level stays put while those edges move, so its depth changes by that edge's shift.", "The formation energies and levels are from single points in our DFT code with r²SCAN, at the same k-point, on the structures that VASP relaxed: the perfect cell's and the defect's at charges of +4, +3, +2, +1, 0, −1 and −2. The elements' energies are our DFT code's too, as the chemical potentials are. The structures, the spins, the orbitals that decide which states count and the relaxation that follows a capture are VASP's. So are r²SCAN's own gap and band edges above.", "The level (+4/+2) takes more than one electron at once (negative U), and there the charge +3 lies 0.28 eV higher.", "At a charge of −2, it has 2 P at 1.63 to 1.69 Å and 1 Zn at 1.97 Å, where O had 1 P at 1.48 Å and 1 Zn at 2.01 Å, and lies 0.3 Å off the site, and one P atom has moved 1.2 Å towards the defect's site. At a charge of −1, with one unpaired electron and 71% of the atoms' spin on one C, it has 2 P at 1.71 to 1.78 Å and 1 Zn at 2.03 Å, where O had 1 P at 1.48 Å and 1 Zn at 2.01 Å, and lies 0.3 Å off the site, and one P atom has moved 1.1 Å towards the defect's site. At a charge of +1, with one unpaired electron and 74% of the atoms' spin on one C, it has 1 O at 1.47 Å and 1 P at 1.74 Å, where O had 1 P at 1.48 Å, and lies 0.7 Å off the site, and one O atom has moved 0.9 Å towards the defect's site. At a charge of +2, it has 1 O at 1.14 Å, where O had 1 P at 1.48 Å (of which 1 P is now 2.43 Å away), and lies 1.4 Å off the site, and 2 P atoms have moved 1.0 to 1.1 Å off their sites. At a charge of +4, it has 2 O at 1.20 to 1.39 Å, where O had 1 P at 1.48 Å (of which 1 P is now 1.81 Å away), and lies 1.0 Å off the site, and one O atom has moved 3.3 Å towards the defect's site.", "Where this defect's charge is +4, −1 or −2, an atom has left its site, or a carrier lies some way off, so the defect has no clear centre. The size correction's point charge is then put at whichever of several places, among the defect's parts, makes the correction largest. One point charge describes so extended a defect only roughly, so those energies and their levels are less sure.", "The closed shell at a charge of 0 came out unstable beside a stable open one, from whose structure it wasn't started. So a lower form or spin of it may have been missed, and its energy and levels aren't settled.", "These numbers aren't settled, and are only for information. The charges that came out stable are +4, +2, +1, −1 and −2. With the Fermi level at the valence-band top, the formation energy came out at 5.61 eV at a charge of 0. Counted from the valence-band top, the runs put the level (+1/−1) at 3.13 eV.", "O₂ is taken as no richer than at 1000 K and 1 bar, and all else is at 0 K. With the Fermi level less than 0.75 eV above the valence-band top, or near enough to the conduction-band bottom, its energy may be below zero, and if so it would form until it had pushed the Fermi level back.", "The size correction reaches 4.6 eV, so the energy at a charge of +4 and +3 is less sure. Its structure at a charge of 0 isn't described here, and may differ by bonds that are broken or made. No charge more positive than +4 was calculated, though it may reach one, so a level may be missing, and the formation energy too high. Only the nearest neighbours are listed, so longer bonds may be left out. HSE06 often makes so wide a gap too narrow, by a few tenths of an eV or, in the widest, by over 2 eV, so levels may lie further from one edge or both than is given, and one just inside the true gap may be missed. The edges' error also passes into the formation energies of charged states, and of those with a shallow or localised carrier.", "At one or more charges, the potentials at the distant atoms, on which the correction for the supercell's size is aligned, disagree among themselves. So that correction is unusually uncertain there, and the values that it's likeliest to spoil aren't given."]}, "run_times": {"this_property": ["Our DFT code, r²SCAN single point (18 atoms, 48 k-points): 9 s on 4 vCPUs (AMD EPYC).", "Our DFT code, HSE06 single point with band energies (18 atoms, 30 k-points, bands at 3 k-points): 57 s on 16 vCPUs (AMD EPYC).", "Our DFT code, r²SCAN single point with band energies (18 atoms, 90 k-points, bands at 4 k-points): 16 s on 4 vCPUs (AMD EPYC).", "Our DFT code, r²SCAN DFPT Γ-point phonons, permittivity and Born charges with their ground state (18 atoms, 48 k-points, further k-points of its own for the field's response): 29 s on 16 vCPUs (AMD EPYC).", "pydefect, finite-size charge corrections, 29 runs: 2 to 3 s each on 4 vCPUs (AMD EPYC), summing to 65 s.", "Our DFT code, r²SCAN single point, 8 runs (72 atoms, 1 k-point): from 18 s to 78 s (spin-polarised, charged cell) on 4 vCPUs (Intel Xeon), summing to 6.3 min.", "Its runs, timed or not, include those on the perfect crystal, and any on an element, but not those behind its hull of competing phases."]}}